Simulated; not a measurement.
{"formula": "PbV6O11", "space_group": "Cc", "property": "Bader charges", "method": {"name": "r²SCAN+U (U = 1 eV on V), with Bader's analysis of the density", "program": "our DFT code", "known_error": "In our tests on over 100 crystals, our DFT code's and VASP's mean charges of an element differed by 0.01 e in the median, and by about 0.3 e at most, in perchlorates, where our DFT code's match a calculation with all the electrons."}, "notes": ["Sites are numbered by element in the order of the structure's list, and are given only where an element's atoms differ by 0.05 e or more.", "A Bader charge is not an oxidation state: in a salt it's usually smaller, and in an alloy it also counts how the atoms share the space.", "Our own script averages the atoms' charges, and gives any maximum of the density on a bond between two like atoms of a non-metal or metalloid to those atoms.", "The values leave out spin–orbit coupling.", "The remaining notes are on the crystal's structure and ground state.", "In our tests on oxides, the gap in r²SCAN with a U missed measured ones by 0.5 eV on average, and was about as often too wide as too narrow.", "r²SCAN+U can choose the wrong magnetic order, or give one to a crystal that really has none.", "With a U, an order of the d orbitals can distort a crystal far more than it really does."], "caution": "The crystal's structure or ground state is in some doubt; see the notes after the results.", "structure": {"cell": {"a": 5.866, "b": 10.027, "c": 13.143, "beta": 90.28}, "sites": [["Pb", "4a", 0, 0.1699, 0], ["V", "4a", 0.0018, 0.1646, 0.5294], ["V", "4a", 0.0033, 0.0031, 0.2725], ["V", "4a", 0.0036, 0.4991, 0.4169], ["V", "4a", 0.2531, 0.2501, 0.272], ["V", "4a", 0.2623, 0.254, 0.7716], ["V", "4a", 0.494, 0.0004, 0.1264], ["O", "4a", 0.0024, 0.3323, 0.1969], ["O", "4a", 0.0054, 0.351, 0.5235], ["O", "4a", 0.0072, 0.3232, 0.8562], ["O", "4a", 0.0125, 0.1671, 0.6823], ["O", "4a", 0.2306, 0.419, 0.0262], ["O", "4a", 0.2382, 0.092, 0.8549], ["O", "4a", 0.2473, 0.0842, 0.1945], ["O", "4a", 0.2515, 0.4093, 0.6976], ["O", "4a", 0.2687, 0.0824, 0.5215], ["O", "4a", 0.271, 0.4137, 0.357], ["O", "4a", 0.4974, 0.3298, 0.8636]], "relaxed_in": "r²SCAN+U (U = 1 eV on V)", "starting_structure": "a measured one from the Crystallography Open Database"}, "values": {"mean_charges_e": {"Pb": 1.44, "V": 2.03, "O": -1.24}, "charges_of_unlike_sites_e": {"V1": 2.13, "V2": 1.97, "V3": 1.98, "V4": 1.94, "V5": 2.14, "V6": 2.02, "O1": -1.23, "O2": -1.23, "O3": -1.26, "O4": -1.27, "O5": -1.21, "O6": -1.26, "O7": -1.24, "O8": -1.2, "O9": -1.19, "O10": -1.27, "O11": -1.26}, "mean_basin_volumes_Å3": {"Pb": 19.6, "V": 7.6, "O": 11.6}}, "ground_state": {"method": "r²SCAN+U", "program": "our DFT code", "energy_above_hull_meV_per_atom": 7, "magnetic_order": "ferrimagnetic"}, "notes_on_the_results": {"notes": ["The remaining notes are on the crystal's structure and ground state.", "The crystal's relaxation began in space group P6_3mc with 36 atoms in the primitive cell, and didn't keep that symmetry.", "The ground state's band edges weren't searched for again with spin–orbit coupling, so its gap with that may be too wide."]}, "run_times": {"this_property": ["Our DFT code, r²SCAN+U single point with Bader charges (36 atoms, 120 k-points, spin-polarised): 2.8 min on 16 vCPUs (AMD EPYC)."]}}